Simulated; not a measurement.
{"formula": "Mn(CO3)(SO4)", "space_group": "P2_1/m", "property": "one free layer's structure and bands, and the energy to peel it off the crystal", "method": {"name": "r²SCAN+U+rVV10 (U = 1.7 eV on Mn), with HSE06 for the gap that is marked so", "program": "dft", "known_error": "Layers with moments or a Hubbard U are all but untested against measurement, and in our tests of r²SCAN+rVV10 on others its exfoliation energies lay within the wide scatter of measurements for three crystals and 35% under the one measurement for a fourth, the gaps of 11 monolayers were on average a fifth narrower than tunnelling spectra give on a substrate (which itself narrows them), and the ionisation energies of three dichalcogenides were within 0.15 eV of the usual values on a substrate, so that with the narrow gaps their affinities came out 0.4 to 0.6 eV too large, while wide-gap BN's ionisation energy was 1.5 eV too small. Those tests were all without HSE06."}, "notes": ["X lies along the layer's a, and Y along its b.", "The layer's gap and levels depend on the Hubbard U, and on the program: in our tests on three such layers, two programs' gaps differed by 0.03 to 0.5 eV.", "The layer's values leave out spin–orbit coupling.", "The free layer keeps the order of spins that it has within the crystal, and no other was tried.", "The shortest contact between the crystal's layers is O–O.", "The layer was relaxed with about 14 Å of vacuum between its images, keeping its symmetry, and wasn't tested for distortions or unstable vibrations. Its cell is converged to about 0.3% by its stress, with any steps made between relaxations in fixed cells.", "The space group and the ground state are the bulk crystal's, as are the sizes of the errors in the later notes, though their warnings about the method hold for the layer too.", "The remaining notes are on the crystal's structure and ground state.", "In our tests on oxides, the gap in r²SCAN with a U missed measured ones by 0.5 eV on average, and was about as often too wide as too narrow.", "r²SCAN+U+rVV10 can choose the wrong magnetic order, or give one to a crystal that really has none."], "caution": "Some of these results are doubtful; see the notes after them.", "structure": {"free_layer": {"layer_group_in_its_standard_setting": "p2_1/m11", "cell": {"a": 4.971, "b": 6.126, "gamma": 90.0}, "columns": ["element", "x", "y", "height_Å", "moment_within_its_sphere_μB"], "atoms": [["Mn", 0.7388, 0.25, -1.496, 2.82], ["Mn", 0.2612, 0.75, 1.496, -2.82], ["C", 0.8702, 0.25, -3.731, 0.01], ["C", 0.1298, 0.75, 3.731, -0.01], ["S", 0.7807, 0.75, -0.667, 0.0], ["S", 0.2193, 0.25, 0.667, 0.0], ["O", 0.9404, 0.25, -4.869, -0.06], ["O", 0.6187, 0.25, -3.257, -0.09], ["O", 0.0308, 0.25, -2.645, -0.09], ["O", 0.7217, 0.5618, -1.544, -0.01], ["O", 0.7217, 0.9382, -1.544, -0.01], ["O", 0.3863, 0.25, -0.533, 0.01], ["O", 0.0675, 0.75, -0.272, -0.01], ["O", 0.9325, 0.25, 0.272, 0.01], ["O", 0.6137, 0.75, 0.533, -0.01], ["O", 0.2783, 0.0618, 1.544, 0.01], ["O", 0.2783, 0.4382, 1.544, 0.01], ["O", 0.9692, 0.75, 2.645, 0.09], ["O", 0.3813, 0.75, 3.257, 0.09], ["O", 0.0596, 0.75, 4.869, 0.06]], "relaxed_in": "r²SCAN+U+rVV10 (U = 1.7 eV on Mn)"}, "bulk_crystal": {"cell": {"a": 4.977, "b": 6.097, "c": 7.828, "beta": 96.38}, "sites": [["Mn", "2e", 0.208, 0.25, 0.3081], ["C", "2e", 0.2884, 0.25, 0.0219], ["S", "2e", 0.7355, 0.25, 0.5846], ["O", "2e", 0.0473, 0.25, 0.0807], ["O", "2e", 0.335, 0.25, 0.8749], ["O", "2e", 0.4418, 0.25, 0.5285], ["O", "2e", 0.4726, 0.25, 0.1601], ["O", "2e", 0.8805, 0.25, 0.4322], ["O", "4f", 0.1902, 0.5611, 0.3022]], "relaxed_in": "r²SCAN+U+rVV10 (U = 1.7 eV on Mn)", "starting_structure": "a calculated one from the Alexandria database"}}, "values": {"exfoliation_energy_meV_per_Å2": 32.7, "exfoliation_energy_meV_per_atom": 50, "layer_band_gap_eV": 0.51, "layer_gap_is_direct": null, "layer_least_direct_gap_eV": 0.53, "layer_least_direct_gap_at": "Γ", "layer_band_gap_hse06_eV": 1.69, "layer_ionisation_energy_eV": 9.35, "layer_electron_affinity_eV": 8.84, "layer_magnetic_order": "antiferromagnetic", "layer_thickness_between_outermost_nuclei_Å": 9.74, "layer_strain_when_freed_percent": {"least": -0.1, "greatest": 0.5}, "layer_spacing_in_the_crystal_Å": 7.78, "shortest_contact_between_layers_Å": 2.82}, "ground_state": {"method": "r²SCAN+U+rVV10", "program": "dft", "energy_above_hull_meV_per_atom": 111, "magnetic_order": "antiferromagnetic"}, "notes_on_the_results": {"notes": ["The layer's gap comes out indirect, with its valence top at Y and its conduction bottom at X, but by under 0.1 eV, too little for the method to settle.", "In HSE06, by the DFT code, at the same positions and without spin–orbit coupling, the layer's gap is 1.69 eV. The crystal's gap in HSE06 is 2.17 eV.", "The remaining notes are on the crystal's structure and ground state.", "In rougher runs, whose k-points may differ, another magnetic order lies only 1.4 meV per Mn above the one that is given, and has a gap in r²SCAN+U+rVV10 that is about 0.4 eV wider."]}, "run_times": {"this_property": ["r²SCAN+U+rVV10 single point, 11 runs (20 atoms, spin-polarised): from 17 s (35 k-points, cell with vacuum) to 38 s (175 k-points) on 16 vCPUs, summing to 4.3 min.", "r²SCAN+U+rVV10 relaxation in a fixed cell, 4 runs (20 atoms, 35 k-points, spin-polarised, cell with vacuum): from 31 s (6 steps) to 40 s (7 steps) on 16 vCPUs (AMD EPYC), summing to 2.5 min.", "r²SCAN+U+rVV10 single point with band energies, 2 runs (20 atoms, 35 k-points, spin-polarised, cell with vacuum): 41 s (bands at 56 k-points) and 55 s (bands at 70 k-points) on 16 vCPUs (AMD EPYC).", "HSE06 single point with band energies (20 atoms, 18 k-points, bands at 7 k-points, spin-polarised, cell with vacuum): 72 s on 32 vCPUs (AMD EPYC).", "HSE06 single point with band energies (20 atoms, 36 k-points, bands at 2 k-points, spin-polarised): 42 s on 16 vCPUs (AMD EPYC).", "Together these used 3.1 vCPU-hours."]}}